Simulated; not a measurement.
{"fragment": "O3", "formula": "O3", "covered_by": "(EtCp)*, 3 in the cell, or 1.9 a nm²", "abbreviations": {"EtCp": "ethylcyclopentadienyl, C7H9"}, "face": "Ru(0001)", "about": "Part of a network of reactions for the thermal atomic layer deposition of Ru on itself. The slab was cut from the crystal at rev-vdW-DF2's lattice (a = 2.711, c = 4.276 Å), and is 6.4 Å thick, with its lowest 50% of atoms held. In rev-vdW-DF2's tests of this slab with Cl, CO and an adatom, a finer k-mesh than the energies' moved an energy of adsorption by up to 0.01 eV (0.5%), a wider cell (where the site was the same) by 0.01 eV (0.6%), and more held layers by 0.07 eV (3.3%), where the percentages are of those energies' mean size.", "method": "Plane-wave PAW DFT in our DFT code. rev-vdW-DF2 made the structures and vibrations, from starts that learned potentials proposed, and r²SCAN+rVV10, optB88-vdW and RPBE are single points on those structures. optB88-vdW is close kin to rev-vdW-DF2, so their agreement shows little. RPBE has no dispersion, so it binds large fragments too weakly, to the slab and to each other. A star marks what is adsorbed. Energies are electronic, with no zero-point energy unless they say so. PET-MAD ran with D3 dispersion. The slab is Ru100, with its lowest 50 atoms held, in a cell of 1.59 nm² by 25 Å, with a dipole correction. Its k-mesh is 2×2 shifted for structures and 3×3 shifted for energies, which are extrapolated from a Gaussian smearing of 0.2 eV. Each energy had a search for lower electronic states. rev-vdW-DF2's also tested for a magnet, and the other methods have spin only where it found one. In a bond or a structure the slab's atoms are marked (s) and the layer's (l), and z is from the slab's highest atom under the layer alone. Atoms count as bonded within 1.22 times the sum of their covalent radii plus 0.1 Å, and hollows of different stacking aren't told apart. Wavenumbers are with the slab held still, so by the reduced mass the stretch of a bond to one of its atoms is too low, by up to about half where that atom is much the lighter. The layer is held still too, so the stretch of a heavy atom's bond to one of its light atoms can be several times too low. The layer's copies are spectators, and whatever the equation names is added to them. Every structure has that same count, which stay whole on the slab but are arranged anew, and its energy is taken against the layer alone, as its own search arranged it, which needn't be the lowest way. What is added can squeeze the spectators into the rest of a small cell, which can cost more than on a wide face at this coverage. Only a metal atom that is added, bare or in a complex, may bond to spectators, and not if one of its ligands is their like. Any other bond to one counts as another species, and so as another step. Whether such a layer would form, or last at a process's temperature, isn't tested here.", "the_layer_alone_in_rev-vdW-DF2": {"copies_by_their_bonds": {"C to 1 Ru (×4); C to 2 Ru": 2, "C to 1 Ru (×5)": 1}}, "known_errors": ["Against 9 binding energies of H, O and small molecules on Ru, Rh and Ir, derived from measurements, the mean absolute error was 0.33 eV (29% of the mean size) in rev-vdW-DF2, 0.49 (43%) in r²SCAN+rVV10, 0.33 (29%) in optB88-vdW and 0.29 (25%) in RPBE. In rev-vdW-DF2, all of them were too strong. RPBE's error is mostly that of NH₃ and two alkanes, which it binds too weakly or not at all. In rev-vdW-DF2, 7 differences between them of over 0.2 eV (0.61 on average) were 25% off, and 100% had the right sign. So rev-vdW-DF2 missed our pass mark (0.2 eV and 25%, with differences under 50% off and 85% right in sign). Trends between faces are barely tested. No measured case had a halogen, a precursor or a large ligand, or was on Mo or a compound.", "That check is of clean faces. Among spectators only two values were checked, water's binding among O on Ru and CO's barrier to burning among O on Rh (with 0.44 of a layer, against the measured 0.5), and the mean absolute error was 0.18 eV (20% of the mean size) in rev-vdW-DF2, 0.33 (37%) in r²SCAN+rVV10, 0.18 (21%) in optB88-vdW and 0.27 (30%) in RPBE. These are too few for a pass.", "A lower arrangement may exist. A fragment that is no step's reactant has seldom had such a start.", "Of 161 random states and tops on covered faces, a search twice as long from another seed found one lower by over 0.1 eV for 29 (18%), by 1.12 eV at most, and only a higher one for 25. It found one for 1 of the 2 that had none.", "In 14 random cases with no spin in the narrower cells, VASP's r²SCAN+rVV10 gave the saddles' heights over their two ends within 0.008 eV of this program's on average (1.0% of their mean size), and 0.04 eV at worst."], "search": "The learned potential PET-MAD relaxed 56 starts, and then 48 changes to the lowest. The starts brought the free molecule down onto the layer or into a hole in it, or took its poses from the clean face, so a lower form may lie behind a barrier. Some were set aside, as it broke up (47 starts). Another learned potential relaxed the lowest again. DFT relaxed 5 of the proposed structures.", "reaction": "O3(g) → O3*", "its_energy_eV": {"covered": {"rev-vdW-DF2": -1.1, "r²SCAN+rVV10": -1.25, "optB88-vdW": -1.21, "RPBE": -0.62, "range": "0.63 eV, 60% of their mean size (0.15 eV without RPBE)", "signs": "agree"}}, "entrance": "PET-MAD pressed the molecule through the layer onto the slab and lifted it off in several ways, and DFT relaxed only the highest point of the lowest one or two, with the height of its centre held and springs that keep its bonds from stretching far, which can raise it. A point whose layer then moved by over 0.8 Å is passed over, so the easiest way in may be lower. It lay 6.3 Å from the slab, and at -0.58 eV against the free molecule in rev-vdW-DF2. So no clear barrier over the gas was seen, but the potential may hide one further in.", "in_rev-vdW-DF2": {"bonded": "it lies clear of the slab", "bonds_to_the_slab_Å": "none, and the nearest contact is 4.09 Å", "own_bonds_Å": {"O1–O2": 1.32, "O2–O3": 1.34}, "bader_charge_e": -0.61, "bader_charges_e": {"O1": -0.32, "O2": 0.1, "O3": -0.38}, "work_function_eV": {"the_layer_alone": 3.76, "with_it": 4.57}, "moment_of_the_cell_μB": 0.64, "wavenumbers_cm-1": "46 63 79 93 101 156 620 851 1003", "to_the_nearest_spectators_Å": ["O3–H(l) 2.12", "O3–H(l) 2.12", "O3–H(l) 2.21"], "structure_Å": "O1 0.00 0.00 4.25; O2 -1.20 0.07 4.79; O3 -2.22 0.09 3.92; H(l) -3.32 -0.82 2.34; H(l) -1.43 1.50 2.54; H(l) -1.33 -1.40 2.55"}, "notes": ["On the clean face it relaxed to O2* + O*.", "Some of the clean face's values are from a cell of another width."], "doubts": ["Some of these results are doubtful; see the notes after them."], "notes_on_the_results": {"doubts": ["O3* has no bond to the surface, but a Bader charge of -0.61 e in rev-vdW-DF2. The energy of such a transfer of charge depends on the cell's area, and these functionals tend to overstate it.", "In rev-vdW-DF2 4 of 5 starts of O3* didn't stay as they were. The lowest of those became 3 O*, 7.37 eV below the given state, which may be short-lived.", "On PET-MAD 47 of 56 starts of O3* broke up, so it may split where it reaches the slab, as most of those starts put it in a ready hole in the layer. Its state is only the lowest that stayed whole."]}, "run_times": ["a search for a fragment's layers with the learned potential PET-MAD (244 atoms): 4,527 s on 16 vCPUs (AMD EPYC).", "anneals by molecular dynamics, and relaxations with a learned potential, and not DFT (148 atoms): 138 s on one shared H100.", "relaxations with a learned potential, and not DFT, 2 runs (148 to 151 atoms): 2 to 5 s each on one shared H100.", "rev-vdW-DF2 relaxation of a slab in our DFT code, 10 runs (148 to 151 atoms): 460 to 1,056 s each on 16 vCPUs (AMD EPYC, Intel Xeon).", "rev-vdW-DF2 single point on a slab in our DFT code, with a search for lower electronic states, 6 runs (148 to 151 atoms): 71 to 1,762 s each on 16 vCPUs (AMD EPYC, Intel Xeon).", "a search for a fragment's poses with the learned potential PET-MAD (103 atoms): 929 s on 16 vCPUs (AMD EPYC).", "a search for a fragment's poses among spectators with the learned potential PET-MAD (151 atoms): 1,666 s on 16 vCPUs (AMD EPYC).", "r²SCAN+rVV10 single point on a slab in our DFT code, with a search for lower electronic states, 2 runs (148 atoms): 371 to 505 s each on 16 vCPUs (AMD EPYC).", "optB88-vdW single point on a slab in our DFT code, with a search for lower electronic states, 2 runs (148 atoms): 148 to 160 s each on 16 vCPUs (AMD EPYC).", "RPBE single point on a slab in our DFT code, with a search for lower electronic states, 2 runs (148 atoms): 97 to 112 s each on 16 vCPUs (AMD EPYC).", "rev-vdW-DF2 relaxation with a molecule's height held in our DFT code, with the learned potential PET-MAD choosing the steps, 2 runs (151 atoms): 373 to 503 s each on 16 vCPUs (AMD EPYC).", "r²SCAN+rVV10 single point on a slab in our DFT code, with a search for lower electronic states, 2 runs (151 atoms): 848 to 891 s each on 32 vCPUs (AMD EPYC, Intel Xeon).", "optB88-vdW single point on a slab in our DFT code, with a search for lower electronic states, 2 runs (151 atoms): 592 to 667 s each on 32 vCPUs (AMD EPYC, Intel Xeon).", "RPBE single point on a slab in our DFT code, with a search for lower electronic states, 2 runs (151 atoms): 395 to 658 s each on 32 vCPUs (Intel Xeon).", "rev-vdW-DF2 force constants of an adsorbate by finite differences in our DFT code (151 atoms): 1,618 s on 16 vCPUs (AMD EPYC).", "rev-vdW-DF2 single point on a slab in our DFT code, with a search for lower electronic states (151 atoms): 811 s on 32 vCPUs (AMD EPYC)."]}